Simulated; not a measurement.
{"formula": "CdZnSe2", "space_group": "I-42d", "property": "second-order optical susceptibility", "method": {"name": "r²SCAN perturbation theory to third order, for the electrons at low frequency with the ions held, on the structure from r²SCAN+rVV10", "program": "The DFT code, with our own scripts for the figures over directions", "known_error": "In our tests on CdTe, ZnGeP₂, GaAs and ZnO, whose gaps in r²SCAN are under 1.5 eV, the largest entries were 1.2, 1.2, 1.35 and 3.2 times those measured with infrared light (ZnO's by Zu et al., arXiv:2304.14532), and a smaller entry was far rougher."}, "notes": ["The response has local fields but no excitons, and keeps r²SCAN's own gap, which is about 1.4 eV on its k-mesh, though a mesh can miss the band edges.", "d is half of χ⁽²⁾, in Voigt's notation with x, y and z along a, b and c. Symmetry, and Kleinman's at low frequency, gives the entries that aren't listed, and all change sign in the inverted crystal.", "A powder's d is Kurtz and Perry's root mean square over orientations, which ignores phase matching. The largest d is a size, without its sign.", "Miller's ratio is the powder's d over the cube of the mean linear susceptibility.", "A direction in square brackets is a lattice vector's.", "The remaining notes are on the crystal's structure and ground state.", "The gap in r²SCAN+rVV10 is typically 20 to 30% too narrow, by our tests."], "values": {"powder_d_pm_per_V": 23.3, "largest_d_with_pump_and_harmonic_polarised_alike_pm_per_V": 31.8, "light_polarised_for_that_d": "along [221]", "d_pm_per_V": {"d14": 27.6}, "refractive_indices_for_light_polarised": {"across c": 2.554, "along c": 2.534}, "miller_ratio_pm_per_V": 0.141}, "structure": {"cell": {"a": 5.895, "c": 11.604}, "sites": [["Cd", "4a", 0, 0, 0], ["Zn", "4b", 0, 0, 0.5], ["Se", "8d", 0.278, 0.25, 0.125]], "relaxed_in": "r²SCAN+rVV10", "starting_structure": "a calculated one from the Alexandria database"}, "ground_state": {"method": "r²SCAN+rVV10", "program": "dft", "energy_above_hull_meV_per_atom": 4, "magnetic_order": "none"}, "run_times": {"this_property": ["r²SCAN DFPT Raman tensors and χ⁽²⁾ with their ground state (8 atoms, 4×4×4 k-mesh, 8×8×8 k-mesh for the density and further k-points of its own for the field's response): 5.7 min on 16 vCPUs (AMD EPYC)."]}}